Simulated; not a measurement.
{"formula": "Au8Al2Si", "space_group": "Immm", "property": "plasma frequency and Fermi velocity", "method": {"name": "r²SCAN", "program": "The DFT code and BoltzTraP2 26.3.1", "known_error": "In our tests on 28 metals, its plasma frequencies missed the measured ones by 13% in the median and were mostly too high, most of all in the magnets Fe and FeSn, at 1.7 and 2.6 times the measured."}, "notes": ["BoltzTraP2 interpolated the bands from 3775 irreducible k-points. The sums over the Fermi surface are at 300 K, without spin–orbit coupling. The plasma frequency is Drude's, unscreened. All electrons are taken to have one mean free path λ, which isn't calculated. Correlations that make electrons heavier are left out."], "values": {"plasma_frequency_eV": 6.18, "rms_fermi_velocity_1e5_m_per_s": 9.96, "resistivity_times_mean_free_path_1e-16_ohm_m2": 13.3, "lowest_plasma_frequency_eV": 5.31, "highest_plasma_frequency_eV": 6.84, "resistivity_times_mean_free_path_along_best_axis_1e-16_ohm_m2": 11.1, "resistivity_times_mean_free_path_along_worst_axis_1e-16_ohm_m2": 17.3}, "structure": {"cell": {"a": 4.307, "b": 6.354, "c": 13.858}, "sites": [["Au", "4g", 0, 0.2646, 0], ["Au", "4i", 0, 0, 0.199], ["Au", "8l", 0, 0.2392, 0.3663], ["Al", "4j", 0.5, 0, 0.3277], ["Si", "2b", 0, 0.5, 0.5]], "relaxed_in": "r²SCAN", "starting_structure": "a calculated one from the Alexandria database"}, "ground_state": {"method": "r²SCAN", "program": "dft", "energy_above_hull_meV_per_atom": 67, "magnetic_order": "none"}, "notes_on_the_results": {"notes": ["The plasma frequency is 6.84 eV along a, 6.29 along b and 5.31 along c, with a root mean square of 6.18. On their own k-mesh, these sums have 0.25 states per eV and atom at the Fermi level.", "The resistivity times λ is 11.1 × 10⁻¹⁶ Ω m² along a, 13.0 along b and 17.3 along c, with a harmonic mean of 13.3."]}, "run_times": {"this_property": ["r²SCAN single point with band energies, 14 runs (11 atoms, 243 k-points): from 9 s (bands at 77 k-points) to 34 s (bands at 755 k-points) on 16 vCPUs, summing to 4.4 min.", "BoltzTraP2, band interpolation and Boltzmann transport, 4 runs (11 atoms, 6 bands): from 9 s (192 irreducible k-points) to 19 s (1,268 irreducible k-points) on 4 vCPUs (AMD EPYC), summing to 50 s.", "BoltzTraP2, band interpolation and Boltzmann transport (11 atoms, 6 bands, 3,775 irreducible k-points): 53 s on 32 vCPUs (Intel Xeon).", "Together these used 1.7 vCPU-hours."]}}